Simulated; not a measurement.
{"formula": "Sc5Cu2Te", "space_group": "I4/mcm", "property": "relaxed structure and formation energy", "method": {"name": "r²SCAN", "program": "dft", "known_error": "On alloys and other crystals with few anions or none in our tests, it missed measured formation enthalpies by 0.05 eV per atom and volumes by 1.5% on average. Its competing phases and elements may have used any of our builds. Put on one zero, their energies agreed within 0.13 meV per atom in nine of ten, but about one magnetic run in fifty ended in another state."}, "notes": ["A learned potential took the relaxation's first steps, and DFT finished it. No distortion of lower symmetry was looked for, except any that an order of spins or orbitals brings, so the crystal may be unstable against one.", "The values with spin–orbit coupling rest on a further run, with no atom moved. All the others leave it out.", "The hull is built from a list of measured and predicted phases of these elements, in the same method. Most of those were relaxed by a learned potential and then loosely by DFT, which in a few left the potential's cell as it was.", "In our tests the cohesive energies of 22 transition metals missed by 0.4 eV per atom on average, and a compound carries its elements' errors in proportion.", "The states at the Fermi level are averaged over about 0.1 eV.", "A label such as Sc1 counts that element's sites, in the structure's order.", "The formation energy is relative to hcp Sc (ferromagnetic in r²SCAN, unlike the real metal; the moments lower that metal by about 40 meV per Sc atom), fcc Cu and trigonal Te.", "Our list of phases has no other structure of this formula, so none was compared."], "structure": {"cell": {"a": 7.422, "c": 11.887}, "sites": [["Sc", "4c", 0, 0, 0], ["Sc", "16l", 0.1539, 0.6539, 0.1383], ["Cu", "8h", 0.3672, 0.8672, 0], ["Te", "4a", 0, 0, 0.25]], "relaxed_in": "r²SCAN", "before_relaxation": {"source": "a calculated one from the Alexandria database", "space_group": "I4/mcm", "cell": {"a": 7.451, "c": 11.923}, "sites": [["Sc", "4c", 0, 0, 0], ["Sc", "16l", 0.1538, 0.6538, 0.14], ["Cu", "8h", 0.3667, 0.8667, 0], ["Te", "4a", 0, 0, 0.25]]}}, "values": {"formation_energy_eV_per_atom": -0.492, "energy_above_hull_meV_per_atom": 2, "cohesive_energy_eV_per_atom": 4.27, "band_gap_eV": 0.0, "states_at_fermi_level_per_eV_per_atom": 0.42, "unenhanced_sommerfeld_coefficient_mJ_per_K2_per_mol_of_atoms": 0.99, "density_g_per_cm3": 4.86, "volume_Å3_per_atom": 20.46, "magnetic_order": "none", "formation_energy_with_spin_orbit_eV_per_atom": -0.489, "band_gap_with_spin_orbit_eV": 0.0, "states_at_fermi_level_with_spin_orbit_per_eV_per_atom": 0.42, "dimensions_of_bonding": 3, "is_polar": false, "nearest_neighbours_Å": {"Sc–Cu": 2.69, "Sc–Te": 2.97}, "neighbours": {"Sc1": "4 Cu at 2.90 Å, 2 Te at 2.97 Å and 8 Sc at 3.26 Å", "Sc2": "3 Cu (2 at 2.69 and 1 at 2.78 Å), 2 Te at 3.11 Å and 7 Sc at 3.23 to 3.50 Å", "Cu": "8 Sc (4 at 2.69, 2 at 2.78 and 2 at 2.90 Å) and 1 Cu at 2.79 Å", "Te": "10 Sc (2 at 2.97 and 8 at 3.11 Å)"}, "lowest_mixture_of_other_formulas": [{"formula": "Sc2Cu", "space_group": "Pnma", "share_of_atoms": 0.438, "formation_energy_eV_per_atom": -0.205, "structure_is_by_analogy": true}, {"formula": "Sc5Cu2Te2", "space_group": "Pnma", "share_of_atoms": 0.375, "formation_energy_eV_per_atom": -0.734, "structure_is_by_analogy": true}, {"formula": "Sc6CuTe2", "space_group": "P-62m", "share_of_atoms": 0.188, "formation_energy_eV_per_atom": -0.686, "structure_is_from": "OQMD"}], "energy_above_that_mixture_meV_per_atom": 2}, "notes_on_the_results": {"notes": ["The relaxed crystal is itself among the listed phases, one from Alexandria.", "No lower state came from starting with parallel spins."]}, "run_times": {"relaxation_and_ground_state": ["The learned potential PET-MAD, first guess at the structure, which DFT may not use (16 atoms): 20 s on 4 vCPUs (AMD EPYC).", "r²SCAN single point, 4 runs (16 atoms): from 18 s (5×5×5 k-mesh, light settings) to 35 s (5×5×5 k-mesh, spin-polarised, light settings) on 4 vCPUs (AMD EPYC), summing to 1.8 min.", "r²SCAN single point (16 atoms, 7×7×7 k-mesh): 11 s on 16 vCPUs (AMD EPYC).", "r²SCAN relaxation (16 atoms, 5×5×5 k-mesh, 5 steps): 7 s on 16 vCPUs (AMD EPYC).", "r²SCAN single point with band energies (16 atoms, 128 k-points, bands at 94 k-points): 18 s on 16 vCPUs (AMD EPYC).", "r²SCAN single point with density of states (16 atoms, 75 k-points, 600-point k-mesh for the density of states): 11 s on 16 vCPUs (AMD EPYC).", "r²SCAN+SOC single point with density of states (16 atoms, 75 k-points, 600-point k-mesh for the density of states): 42 s on 16 vCPUs (AMD EPYC).", "Together these used 32 vCPU-minutes."]}}